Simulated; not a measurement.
{"film": "amorphous InGaZnO₄ (cooled at 270 K/ps)", "defect": "one added H", "method": "Plane-wave PAW DFT in VASP 6.6.1, with the potentials In_d, Ga_d_GW, Zn, O and H, at 450 eV, in a periodic amorphous cell of about 72 metal atoms, made self-consistent at the one k-point (¼, ¼, ¼). Each run begins with a rough one in PBEsol, which in a charged cell gives a BRMIX warning, as it starts from neutral atoms. Every run is a single point at a structure that r²SCAN relaxed in our DFT code, in a cell that a learned potential had quenched. A defect's structure is a minimum from a search about one site. It needn't be the lowest there, nor its charge the stable one. The cell has one defect for about 100 O, and a uniform background cancels any charge. Its O are matched to the perfect film's by the least movement, which also names any vacant site, and a distance from the defect is from the nearest of that site and its H. r²SCAN and LAK are meta-GGAs, and HSE06 is a screened hybrid. A quadrupole coupling, as NMR sees it, is C_Q = eQV_zz/h, where V_zz is the largest principal value in size of the electric field gradient at the nucleus, with the atoms at rest and no spin. η is that tensor's asymmetry, from 0 to 1, and near 1 the sign of C_Q means little. Q is 2.85783 for ²H, −25.58 for ¹⁷O, 772 for ¹¹⁵In, 107 for ⁷¹Ga and 122 for ⁶⁷Zn, in mb (Pyykkö, Mol. Phys. 116, 1328, 2018), the last good to 8%. The cores are frozen, so their polarisation is left out. The atoms described are any H, any hydroxyl's O, the nearest metal to any H on metal and, where electrons are trapped, the nearby metal or pair of metals whose spheres gain most s electrons in r²SCAN. Beside an H, those must also match the metals that hold the electrons in our DFT code. If that leaves no O or no metal, the most changed one is added, which is that within 4 Å whose 1s level the defect moves most, up or down. In, Ga and Zn count as bonded to O within 2.65, 2.35 and 2.5 Å, and to H within 2.45, 2.2 and 2.25, and H to O within 1.3.", "film's_making": "The film is modelled by 8 cubic, periodic and stoichiometric cells of 168 atoms, with no surface and no hydrogen of their own. A learned potential cooled each from a melt, at 270 K/ps from 1,900 to 700 K, at no pressure. r²SCAN relaxed the cells to zero pressure, though a cube keeps a shear stress of about 1 GPa, and aged them: it put a vacancy (neutral, and +2) or a proton at each O, or a hydride beside each metal atom, relaxed, undid that and relaxed again, and kept any form that was over 0.04 eV lower with no O–O or metal–metal bond. A wider search can still find lower ones. A sputtered or ALD film isn't made so, and its structure may differ.", "known_errors": "Against PySCF's r²SCAN with all electrons in 11 small molecules, the gradients at In, Ga and Zn were on average 10 to 12% too small with the usual potentials, and 2 to 4% with semicore ones, which free the next s and p shells. With either they were about 4% too small at O, and 3% too large at H. In four cells of amorphous InGaZnO₄, semicore potentials raised In's by 10%, Ga's by 9% and Zn's by 4%. No value here is corrected for that. In five defects' cells with the usual potentials, a cutoff of 600 eV or four k-points moved an element's in r²SCAN by under 1% on average. No larger cell was tried, and no second code has repeated a film.", "lab_check": "Against seven measured couplings of Zn, Ga and O in crystalline oxides and hydroxides, r²SCAN's median miss was 20%, which misses our bar of 15%, LAK's 20% and HSE06's 18%. r²SCAN's were 20 to 26% too small at three Ga, 43% at the one Zn, and up to 17% too large at three O. With semicore potentials, which we tried afterwards, its median miss was 18%. We found none at In or H, or in a film.", "series": "Quadrupole couplings: added H atoms in amorphous InGaZnO₄ (cooled at 270 K/ps)", "cell": {"name": "cell 4, site 136", "atoms_with_no_defect": "In24 Ga24 Zn24 O96", "side_Å": 12.87, "film's_density_g/cm³": 5.75}, "charge": "−1", "hydrogen_is": "H on metal", "atoms_within_4_Å_of_the_defect_or_described_below,_by_their_numbers_in_this_cell,_xyz_in_Å": "H 168: 0.00 0.00 0.00; Ga 46: -0.21 1.49 0.20; O 147: 0.99 -1.83 -0.75; Zn 55: -0.81 -2.25 -0.86; O 139: 0.76 -1.30 2.09; In 22: -1.34 -1.07 2.00; O 146: -2.67 -0.11 0.67; Zn 59: 2.37 -1.40 0.77; O 120: 1.27 2.63 -0.16; O 104: -1.14 2.52 -1.06; O 81: -1.00 2.19 1.74; O 78: 2.96 0.58 0.63; O 156: 1.72 1.01 -2.39; O 136: -2.00 -1.33 -2.13; O 164: -1.37 -2.79 0.92; In 19: 1.77 -1.14 -2.55; Ga 34: 2.82 1.56 -0.97; Ga 28: -3.30 -0.44 -1.04; Zn 49: -3.02 1.33 2.05; O 161: 1.60 1.28 3.38", "about_this_form": ["The perfect film here is a lower form of the cell, to which the search for this defect led.", "This form came from a search for H on metal, which usually isn't the lowest at this charge: in r²SCAN a hydroxyl beside a metal–metal bond is often lower."], "nuclei": [{"nucleus": "²H of atom 168", "is": "an H on metal", "neighbours_(and_how_many_O_each_metal_has)": "Ga at 1.52 Å (3 O); nearest O at 2.22 and 2.57 Å", "C_Q_MHz": {"r²SCAN": 0.083, "LAK": 0.087, "HSE06": 0.083}, "η": {"r²SCAN": 0.07, "LAK": 0.07, "HSE06": 0.06}}, {"nucleus": "¹⁷O of atom 147", "is": "the most changed O within 4 Å", "neighbours_(and_how_many_O_each_metal_has)": "Zn at 1.85 Å (4 O), Ga at 2.05 Å (6 O), In at 2.07 Å (6 O), Zn at 2.10 Å (6 O); H at 2.22 Å", "from_the_defect_Å": 2.22, "in_the_perfect_film": "Ga at 1.86 Å (4 O), Zn at 1.96 Å (4 O), In at 2.20 Å (6 O)", "moved_from_there_Å": 1.5, "in_the_perfect_film_in_r²SCAN": {"C_Q_MHz": -5.72, "η": 0.78}, "C_Q_MHz": {"r²SCAN": 1.92, "LAK": 1.83, "HSE06": 1.94}, "η": {"r²SCAN": 0.54, "LAK": 0.55, "HSE06": 0.6}}, {"nucleus": "⁷¹Ga of atom 46", "is": "the nearest metal to an H on metal", "neighbours": "O at 1.87, 1.88 and 1.91 Å; H at 1.52 Å; nearest metal Ga at 2.89 Å", "from_the_defect_Å": 1.52, "in_the_perfect_film": "O at 1.83, 1.86, 1.89 and 1.91 Å; nearest metal Ga at 2.91 Å", "moved_from_there_Å": 0.41, "in_the_perfect_film_in_r²SCAN": {"C_Q_MHz": 17.5, "η": 0.41}, "C_Q_MHz": {"r²SCAN": -35.7, "LAK": -35.8, "HSE06": -36.6}, "η": {"r²SCAN": 0.54, "LAK": 0.54, "HSE06": 0.55}}], "other_atoms_within_4_Å": {"columns": "the atom (and its neighbours), its distance from the defect in Å, C_Q in MHz in the perfect film in r²SCAN, the same here in r²SCAN, LAK and HSE06, and η here in r²SCAN", "rows": ["Zn 55 (4 O) 2.54 34.1 20.8 21.1 21.1 0.72", "O 139 (In3Zn) 2.57 2.49 -2.78 -2.61 -2.88 0.98", "In 22 (5 O, was 6 O) 2.64 195 272 269 285 0.40", "O 146 (InGaZn) 2.75 -5.15 -5.83 -5.50 -6.06 0.66", "Zn 59 (6 O, was 4 O) 2.86 -20.6 11.4 11.8 11.6 0.56", "O 120 (InGa3) 2.93 2.58 2.23 2.12 2.30 0.25", "O 104 (InGa3) 2.96 -2.65 3.22 3.09 3.27 0.81", "O 81 (In2GaZn, was In2Ga) 2.97 4.86 2.72 2.58 2.80 0.18", "O 78 (Ga2Zn) 3.09 5.67 5.60 5.24 5.78 0.71", "O 156 (InGa2) 3.12 -5.19 5.44 5.09 5.67 0.83", "O 136 (InGaZn2) 3.21 -3.19 -3.22 -3.07 -3.38 0.97", "O 164 (In2Zn2) 3.24 2.17 -2.15 -1.93 2.28 0.99", "In 19 (6 O) 3.31 208 273 269 288 0.88", "Ga 34 (5 O) 3.36 8.1 11.4 11.6 11.8 0.85", "Ga 28 (4 O) 3.48 -14.3 -15.5 -15.6 -16.2 0.76", "Zn 49 (5 O) 3.88 27.3 28.8 29.4 29.1 0.34", "O 161 (In2Ga2) 3.95 5.21 4.82 4.58 4.99 0.61"]}, "run_times": ["r²SCAN ground state, with core levels and field gradients, in VASP, 2 runs (168 to 169 atoms): 625 to 1,023 s each on 16 vCPUs (AMD EPYC).", "LAK ground state, with core levels and field gradients, in VASP (169 atoms): 650 s on 16 vCPUs (AMD EPYC).", "HSE06 ground state, with core levels and field gradients, in VASP (169 atoms): 4,434 s on 16 vCPUs (AMD EPYC)."]}